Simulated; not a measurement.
{"formula": "Ni5Rh3", "space_group": "I-4m2", "property": "relaxed structure and formation energy", "method": {"name": "r²SCAN", "program": "dft", "known_error": "On magnetic metals in our tests, it missed measured formation enthalpies by 0.08 eV per atom and volumes by 2% on average. Its competing phases and elements may have used any of our builds. Put on one zero, their energies agreed within 0.13 meV per atom in nine of ten, but about one magnetic run in fifty ended in another state."}, "notes": ["A learned potential took the relaxation's first steps, and DFT finished it. No distortion of lower symmetry was looked for, except any that an order of spins or orbitals brings, so the crystal may be unstable against one.", "The hull is built from a list of measured and predicted phases of these elements, in the same method. Most of those were relaxed by a learned potential and then loosely by DFT, which in a few left the potential's cell as it was.", "In our tests the cohesive energies of 22 transition metals missed by 0.4 eV per atom on average, and a compound carries its elements' errors in proportion.", "The states at the Fermi level are averaged over about 0.1 eV.", "A label such as Ni1 counts that element's sites, in the structure's order.", "The formation energy is relative to ferromagnetic fcc Ni and fcc Rh.", "Our list of phases has no other structure of this formula, so none was compared.", "The calculation leaves out spin–orbit coupling, which is strong on Rh, and can change or remove the moments, and with them the order and any gap.", "r²SCAN can give a metal moments that are too large, or that the real one lacks, and can choose the wrong order."], "values": {"formation_energy_eV_per_atom": 0.015, "energy_above_hull_meV_per_atom": 17, "cohesive_energy_eV_per_atom": 4.93, "band_gap_eV": 0.0, "states_at_fermi_level_per_eV_per_atom": 0.9, "unenhanced_sommerfeld_coefficient_mJ_per_K2_per_mol_of_atoms": 2.12, "density_g_per_cm3": 10.39, "volume_Å3_per_atom": 12.03, "magnetic_order": "ferromagnetic", "kind_of_order_is_decided_in_this_method": true, "net_moment_μB_per_formula_unit": 7.55, "dimensions_of_bonding": 3, "is_polar": false, "nearest_neighbours_Å": {"Ni–Ni": 2.51, "Ni–Rh": 2.53}, "neighbours": {"Ni1": "8 Rh (4 at 2.56 and 4 at 2.60 Å) and 4 Ni at 2.63 Å [cuboctahedron]", "Ni2": "8 Ni (2 at 2.51, 2 at 2.54 and 4 at 2.56 Å) and 4 Rh (2 at 2.53 and 2 at 2.57 Å) [cuboctahedron]", "Ni3": "6 Ni (2 at 2.51, 2 at 2.54 and 2 at 2.63 Å) and 6 Rh (4 at 2.56 and 2 at 2.63 Å) [cuboctahedron]", "Rh1": "8 Ni (4 at 2.56 and 4 at 2.63 Å) and 4 Rh at 2.60 Å [cuboctahedron]", "Rh2": "10 Ni at 2.53 to 2.60 Å and 2 Rh at 2.60 Å [cuboctahedron]"}, "lowest_mixture_of_other_formulas": [{"formula": "Ni4Rh", "space_group": "I4/m", "share_of_atoms": 0.781, "formation_energy_eV_per_atom": -0.002, "structure_is_from": "Alexandria"}, {"formula": "Rh", "share_of_atoms": 0.219}], "energy_above_that_mixture_meV_per_atom": 17}, "structure": {"cell": {"a": 3.623, "c": 14.662}, "sites": [["Ni", "2a", 0, 0, 0], ["Ni", "4e", 0, 0, 0.2484], ["Ni", "4f", 0, 0.5, 0.1303], ["Rh", "2b", 0, 0, 0.5], ["Rh", "4f", 0, 0.5, 0.6275]], "relaxed_in": "r²SCAN", "before_relaxation": {"source": "a calculated one from the Alexandria database", "space_group": "I-4m2", "cell": {"a": 3.652, "c": 14.764}, "sites": [["Ni", "2a", 0, 0, 0], ["Ni", "4e", 0, 0, 0.2491], ["Ni", "4f", 0, 0.5, 0.1293], ["Rh", "2b", 0, 0, 0.5], ["Rh", "4f", 0, 0.5, 0.6274]]}}, "notes_on_the_results": {"notes": ["The relaxed crystal is itself among the listed phases, one from Alexandria."]}, "run_times": {"relaxation_and_ground_state": ["The learned potential PET-OMat, first guess at the structure, which DFT may not use (8 atoms): 6 s on 4 vCPUs (Intel Xeon).", "r²SCAN single point, 45 runs: from 6 s (8 atoms, 400 k-points, light settings) to 6.7 min (16 atoms, 200 k-points, spin-polarised, light settings) on 4 vCPUs, summing to 61 min.", "r²SCAN relaxation, 2 runs (spin-polarised, 5 steps): 26 s (8 atoms, 400 k-points) and 33 s (16 atoms, 200 k-points) on 4 vCPUs.", "r²SCAN single point with band energies (8 atoms, 1,125 k-points, bands at 223 k-points, spin-polarised): 1.9 min on 4 vCPUs (Intel Xeon Platinum 8488C).", "Together these used 4.3 vCPU-hours."]}}